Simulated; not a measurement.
{"material": "amorphous SiO₂/largely crystalline HfO₂ with an oxide layer of 75% Sr and 25% Mg", "family": "dipole layers between amorphous silica and largely crystalline hafnia", "design": {"dopant": "Mg", "codopant": "Sr", "share": 75}, "added_cations_1e14_per_cm2": {"Mg": 1.81, "Sr": 5.44}, "method": "Learned potentials made this structure. NEP89 quenched the two films, and PET-MAD relaxed them, and then, with every mass set to 25 u, melted the middle of the stack at 5000 K, held it at 3200 K for 4.5 ps, cooled it to 1400 K in 9 ps and then to 100 K, and relaxed it. r²SCAN at 500 eV (PAW, Γ point, dipole correction) then relaxed it for up to 12 steps, towards 0.12 eV/Å. Atoms tagged 0 stayed where the potentials put them, and those tagged 2 moved as one body. The undoped stacks' and crystalline oxides' values were calculated beforehand in the DFT code, with the same PAW files. A threshold shift is the vacuum step of a blank, which is the same stack with a layer of HfO₂, less this stack's.", "check_against_measurements": "This method missed its check: for six elements, differences between mean shifts were 0.32 V off, where 0.25 was allowed and predicting no change gives 0.44. That supports a large change's direction, and not its size. The other quantities are unchecked. Measured with Sr alone, in other stacks: the most negative of five caps of unknown dose (Kirsch et al., Applied Physics Letters, 2008), whose shifts were 0.25 to 0.6 V in size (Sivasubramani et al., VLSI Symposium 2007).", "limits": "There is no silicon channel, gate metal or fixed charge, and the layer was put at the interface by hand. The potentials have no explicit long-range electrostatics. PET-MAD's energies favour large dipoles more than r²SCAN's do, so it probably exaggerates differences between layers. The slab's free faces can set its gap. The melt's height is fixed by an assumed volume for each oxide, which the added thickness mostly repeats.", "note": "This is one small glass. Its step scatters from glass to glass by 0.6 to 1.2 V, depending on the layer, so only the mean of many is a prediction. A state's shares are as the DFT code divides it among the atoms, and another division would give other shares.", "zero_of_the_shifts": "The blank only adds HfO₂ to HfO₂, which should shift nothing, yet its vacuum step lies 0.26 ± 0.05 V from that of the stack with no layer, for an unknown cause. So the zero of these shifts is unsure by about that much, and those from the blank were mostly more negative than the measured ones.", "threshold_shift_of_all_cells_V": {"mean": -1.016, "standard_error": 0.078, "cells": 127, "mean_from_the_stack_with_no_layer": -0.744}, "r2SCAN": {"vacuum_step_hafnia_less_silica_eV": -1.925, "slab_gap_eV": 3.331, "highest_filled_state_shares": {"O": 0.95, "Si": 0.04, "Hf": 0.0, "Mg": 0.0, "Sr": 0.01}, "lowest_empty_state_shares": {"O": 0.4, "Si": 0.0, "Hf": 0.59, "Mg": 0.0, "Sr": 0.0}, "threshold_shift_V": 0.909, "largest_force_left_eV_per_angstrom": 0.108, "dopants": {"Mg": {"effective_coordination_number": 4.3, "oxygen_bond_angstrom": 1.999, "share_of_its_oxygens_on_Si": 0.44, "share_of_its_oxygens_on_Hf": 0.67}, "Sr": {"effective_coordination_number": 5.1, "oxygen_bond_angstrom": 2.519, "share_of_its_oxygens_on_Si": 0.65, "share_of_its_oxygens_on_Hf": 0.43}}, "Si_O_Si_bridges": 41, "oxygens_on_one_Si": 14, "O_O_bonds": 0}, "structure_from_the_learned_potentials": {"cell_angstrom": [10.5, 10.5, 29.0], "elements": "O Si O O O Si Si Si Si O O Si O O O O Si O O O O O O Si O Si O O O O O Si O O O O Si O O Si O O Si O Si Si O O O Si Si Si Si O Si Si O Si O O O Si Si O O O O O O O O O O Hf O O O Hf Hf Hf O O O Hf O O O O Hf Hf Hf Hf O Hf Hf O O O O O Hf Hf O O O Hf Hf Hf O O O O O O O Hf O O O O O O O Hf O O Hf Hf Hf O O Hf O O O O Hf O O O O O O Hf Mg Sr O O O O O Sr O Sr Sr Sr O Mg Sr O", "tags": "1001110111111100000110001101011101111010101110000101000111010000011100012222111221212111111121221122212122212222111211122112121221112211221122121111111111111111", "positions_angstrom": [[2.305, 8.551, 11.759], [4.524, 10.298, 5.917], [1.972, 4.996, 6.463], [3.268, 10.402, 9.977], [10.351, 1.581, 17.711], [5.536, 0.677, 13.375], [3.104, 3.962, 7.033], [1.827, 5.429, 14.301], [5.921, 8.885, 11.16], [1.084, 9.168, 9.596], [2.393, 3.96, 14.051], [9.538, 5.308, 15.97], [6.59, 0.418, 14.594], [7.382, 2.905, 10.428], [4.598, 0.019, 7.555], [3.506, 0.895, 5.254], [0.924, 6.164, 6.928], [7.426, 4.479, 6.31], [9.435, 8.549, 8.627], [2.826, 5.969, 15.487], [4.082, 0.971, 13.96], [1.912, 10.171, 6.858], [0.801, 6.593, 8.497], [9.848, 1.529, 6.261], [9.462, 3.561, 16.273], [0.063, 2.267, 16.219], [3.828, 8.836, 5.693], [8.146, 0.942, 12.147], [4.62, 3.964, 6.366], [1.581, 6.33, 12.97], [2.638, 6.316, 10.467], [0.205, 7.842, 9.361], [3.237, 8.404, 8.211], [6.009, 2.114, 12.654], [8.787, 8.937, 15.875], [6.194, 5.61, 13.071], [1.937, 9.862, 10.809], [7.57, 10.186, 7.51], [8.287, 3.467, 12.877], [2.565, 8.672, 6.737], [9.6, 9.433, 12.68], [9.697, 3.078, 6.668], [7.503, 2.417, 11.974], [5.358, 7.4, 11.426], [5.75, 5.826, 11.548], [2.15, 1.126, 6.137], [9.974, 0.565, 7.574], [9.91, 5.659, 6.544], [6.497, 2.114, 6.897], [3.16, 4.799, 10.116], [7.138, 0.727, 6.327], [8.656, 10.06, 11.496], [8.919, 4.444, 7.016], [8.658, 4.427, 8.634], [4.135, 9.626, 8.84], [7.32, 4.276, 9.56], [5.499, 9.228, 9.634], [1.718, 7.067, 11.536], [6.092, 4.233, 8.512], [1.298, 0.495, 11.669], [2.488, 2.455, 7.033], [8.942, 10.105, 8.392], [6.124, 3.7, 6.969], [1.508, 7.546, 6.254], [8.492, 1.073, 5.482], [7.147, 5.522, 10.625], [8.935, 0.067, 9.96], [0.154, 7.15, 10.889], [3.309, 4.565, 8.498], [6.03, 0.002, 5.381], [0.724, 1.404, 5.404], [2.226, 3.709, 10.713], [3.562, 2.745, 21.928], [5.312, 3.862, 22.21], [0.066, 5.272, 21.728], [5.306, 5.233, 23.678], [8.902, 6.709, 19.625], [7.076, 0.356, 19.603], [8.771, 2.928, 18.525], [7.065, 1.279, 23.319], [7.063, 0.022, 21.737], [0.115, 4.001, 18.422], [1.811, 10.483, 23.691], [5.338, 2.927, 18.218], [7.06, 7.996, 21.92], [5.385, 9.391, 20.03], [1.809, 9.416, 20.16], [8.752, 9.348, 19.982], [8.772, 8.166, 18.093], [3.526, 0.16, 19.587], [0.054, 5.549, 19.651], [1.848, 2.838, 18.472], [3.551, 5.273, 21.728], [10.063, 9.836, 14.604], [8.816, 3.861, 22.212], [8.809, 5.236, 23.679], [3.574, 1.633, 17.973], [5.298, 4.174, 19.963], [8.818, 10.483, 23.689], [5.313, 10.484, 23.692], [5.31, 9.114, 22.219], [3.444, 5.442, 19.661], [3.559, 0.021, 21.735], [1.778, 6.501, 19.214], [0.065, 2.746, 21.93], [3.556, 6.524, 23.313], [1.813, 3.863, 22.216], [0.105, 10.463, 19.595], [0.064, 0.024, 21.731], [0.059, 7.998, 21.923], [5.316, 2.426, 23.739], [1.805, 7.676, 23.743], [8.725, 4.2, 20.114], [5.349, 8.422, 16.187], [8.868, 1.404, 19.823], [3.564, 1.276, 23.319], [5.177, 3.531, 16.24], [7.158, 4.248, 18.103], [4.994, 6.663, 19.309], [1.815, 2.426, 23.746], [5.31, 7.674, 23.741], [9.867, 6.337, 17.212], [7.105, 1.782, 17.912], [7.058, 6.526, 23.308], [3.372, 4.227, 18.037], [7.055, 5.272, 21.724], [5.406, 8.335, 18.208], [8.811, 9.114, 22.215], [0.065, 1.275, 23.319], [8.143, 5.516, 15.229], [7.025, 6.984, 17.944], [7.028, 5.617, 19.519], [7.067, 2.747, 21.925], [8.806, 7.676, 23.74], [3.584, 9.309, 18.067], [1.279, 9.319, 15.236], [1.808, 9.114, 22.216], [3.558, 7.997, 21.929], [5.322, 1.392, 19.723], [1.888, 4.064, 20.163], [1.809, 5.234, 23.69], [8.814, 2.426, 23.746], [7.106, 9.57, 17.965], [0.058, 6.528, 23.313], [3.267, 3.9, 15.873], [8.737, 5.795, 12.719], [0.024, 9.14, 18.097], [0.257, 5.436, 14.891], [1.622, 2.709, 16.326], [10.068, 1.314, 15.039], [4.65, 4.848, 10.884], [2.679, 2.24, 12.344], [5.429, 9.975, 12.261], [5.722, 6.113, 15.378], [1.675, 7.663, 17.007], [3.274, 0.09, 15.922], [7.541, 8.861, 11.315], [6.925, 9.571, 15.892], [7.235, 2.881, 15.039], [1.711, 1.317, 19.705]]}, "structure_after_r2SCAN": {"cell_angstrom": [10.5, 10.5, 29.0], "elements": "O Si O O O Si Si Si Si O O Si O O O O Si O O O O O O Si O Si O O O O O Si O O O O Si O O Si O O Si O Si Si O O O Si Si Si Si O Si Si O Si O O O Si Si O O O O O O O O O O Hf O O O Hf Hf Hf O O O Hf O O O O Hf Hf Hf Hf O Hf Hf O O O O O Hf Hf O O O Hf Hf Hf O O O O O O O Hf O O O O O O O Hf O O Hf Hf Hf O O Hf O O O O Hf O O O O O O Hf Mg Sr O O O O O Sr O Sr Sr Sr O Mg Sr O", "tags": "1001110111111100000110001101011101111010101110000101000111010000011100012222111221212111111121221122212122212222111211122112121221112211221122121111111111111111", "positions_angstrom": [[2.28, 8.733, 11.728], [4.524, 10.298, 5.917], [1.972, 4.996, 6.463], [3.274, 10.483, 9.923], [10.065, 1.628, 17.41], [5.354, 0.737, 13.113], [3.104, 3.962, 7.033], [1.698, 5.528, 14.162], [5.914, 8.752, 11.144], [1.115, 9.192, 9.502], [2.255, 4.076, 13.835], [9.365, 5.367, 15.727], [6.194, 0.602, 14.507], [7.453, 2.728, 10.248], [4.598, 0.019, 7.555], [3.506, 0.895, 5.254], [0.924, 6.164, 6.928], [7.426, 4.479, 6.31], [9.435, 8.549, 8.627], [2.62, 6.022, 15.412], [3.837, 1.057, 13.463], [1.912, 10.171, 6.858], [0.801, 6.593, 8.497], [9.848, 1.529, 6.261], [9.216, 3.636, 15.988], [-0.19, 2.335, 15.935], [3.828, 8.836, 5.693], [8.122, 0.828, 12.158], [4.62, 3.964, 6.366], [1.597, 6.525, 12.907], [2.737, 6.561, 10.404], [0.226, 7.87, 9.32], [3.237, 8.404, 8.211], [5.988, 2.081, 12.368], [8.563, 8.984, 15.617], [6.0, 5.267, 13.084], [1.901, 9.976, 10.705], [7.57, 10.186, 7.51], [8.294, 3.414, 12.67], [2.565, 8.672, 6.737], [9.623, 9.321, 12.539], [9.697, 3.078, 6.668], [7.54, 2.308, 11.812], [5.437, 7.258, 11.528], [5.648, 5.633, 11.574], [2.15, 1.126, 6.137], [9.974, 0.565, 7.574], [9.91, 5.659, 6.544], [6.497, 2.114, 6.897], [3.012, 4.972, 10.056], [7.138, 0.727, 6.327], [8.635, 9.983, 11.428], [8.919, 4.444, 7.016], [8.658, 4.427, 8.634], [4.135, 9.626, 8.84], [7.328, 4.176, 9.53], [5.437, 9.087, 9.638], [1.744, 7.233, 11.475], [6.092, 4.233, 8.512], [1.144, 0.621, 11.44], [2.488, 2.455, 7.033], [8.942, 10.105, 8.392], [6.124, 3.7, 6.969], [1.508, 7.546, 6.254], [8.492, 1.073, 5.482], [7.059, 5.333, 10.669], [8.903, 0.076, 9.939], [0.179, 7.223, 10.849], [3.309, 4.565, 8.498], [6.03, 0.002, 5.381], [0.724, 1.404, 5.404], [1.835, 4.125, 10.628], [3.286, 2.867, 21.595], [5.036, 3.984, 21.877], [-0.211, 5.394, 21.395], [5.029, 5.355, 23.346], [8.615, 6.812, 19.331], [6.805, 0.461, 19.289], [8.496, 3.004, 18.216], [6.788, 1.401, 22.986], [6.786, 0.144, 21.404], [-0.149, 4.029, 18.149], [1.535, 10.605, 23.358], [5.07, 2.998, 17.93], [6.783, 8.118, 21.587], [5.121, 9.48, 19.707], [1.534, 9.513, 19.82], [8.477, 9.457, 19.665], [8.507, 8.272, 17.819], [3.246, 0.246, 19.245], [-0.229, 5.639, 19.291], [1.606, 2.919, 18.164], [3.274, 5.395, 21.395], [9.915, 9.887, 14.424], [8.539, 3.983, 21.879], [8.532, 5.358, 23.346], [3.316, 1.687, 17.642], [5.045, 4.276, 19.66], [8.541, 10.605, 23.356], [5.036, 10.606, 23.359], [5.033, 9.236, 21.886], [3.177, 5.527, 19.342], [3.283, 0.143, 21.402], [1.514, 6.583, 18.934], [-0.212, 2.868, 21.597], [3.279, 6.646, 22.98], [1.536, 3.985, 21.883], [-0.168, 10.585, 19.26], [-0.212, 0.145, 21.398], [-0.218, 8.119, 21.59], [5.04, 2.548, 23.406], [1.528, 7.798, 23.41], [8.438, 4.309, 19.779], [5.105, 8.544, 15.88], [8.598, 1.509, 19.533], [3.287, 1.398, 22.986], [4.933, 3.576, 15.978], [6.893, 4.344, 17.766], [4.72, 6.739, 18.936], [1.539, 2.548, 23.413], [5.034, 7.795, 23.408], [9.693, 6.343, 17.009], [6.832, 1.856, 17.65], [6.781, 6.648, 22.975], [3.142, 4.274, 17.756], [6.779, 5.394, 21.391], [5.151, 8.434, 17.9], [8.534, 9.236, 21.882], [-0.212, 1.397, 22.986], [8.004, 5.654, 14.958], [6.772, 7.072, 17.607], [6.764, 5.699, 19.188], [6.79, 2.869, 21.592], [8.529, 7.798, 23.407], [3.334, 9.382, 17.748], [1.128, 9.419, 15.053], [1.532, 9.236, 21.883], [3.281, 8.119, 21.596], [5.035, 1.481, 19.433], [1.631, 4.157, 19.84], [1.533, 5.356, 23.357], [8.537, 2.548, 23.413], [6.852, 9.661, 17.663], [-0.218, 6.65, 22.98], [3.056, 3.943, 15.643], [8.802, 5.749, 12.514], [-0.247, 9.229, 17.797], [0.085, 5.498, 14.638], [1.34, 2.838, 16.051], [9.858, 1.37, 14.755], [4.461, 4.782, 10.885], [2.43, 2.45, 12.047], [5.432, 9.866, 12.217], [5.577, 6.186, 15.256], [1.488, 7.806, 16.815], [3.281, 0.022, 15.476], [7.54, 8.772, 11.227], [6.72, 9.667, 15.611], [6.919, 3.115, 14.669], [1.447, 1.411, 19.395]]}, "run_times": ["melt and quench of 2 cells with the learned potential PET-MAD, 64 runs (160 atoms): 2,063 to 6,401 s each on 4 vCPUs (AMD EPYC, Intel Xeon).", "r²SCAN relaxation, 127 runs (160 atoms): 87 to 799 s each on 16 vCPUs (AMD EPYC, Intel Xeon).", "HSE06 single point, 4 runs (160 atoms): 402 to 529 s each on 16 vCPUs (AMD EPYC)."]}